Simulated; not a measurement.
{"series": "The ions of MoOₙHCl, in the gas", "what_changes": "the number of O ligands, n", "about": "These values are gathered from the members' own records, and the series may have further members that aren't given here. A pair of members is compared in the methods that have both. The methods disagree on it if two put it in opposite orders, each by more than any stated margin, and it's otherwise too close to tell if one is within that margin. Signs are counted likewise. A percentage is null where the mean size is within the margin. Agreement between methods doesn't show that they're right.", "quantities": [{"quantity": "the vertical ionisation energy, in eV", "methods_and_checks": ["Single points in PySCF, in a triple-zeta basis with diffuse functions (quadruple zeta for CCSD(T)), on ωB97X-D3(BJ) structures, with a shared spin–orbit shift and, unless the value is vertical, zero-point energy. A member may never have been made. The check that follows covers only the members that are marked as within it. On 24 measured vertical ionisation energies of transition metals' compounds (d⁰ and d¹⁰ halides and oxides, metallocenes and two carbonyls), ωB97M-V is off by a mean of 0.22 eV (2.3%), which passes the limit of 5% that was set beforehand, as do its trends."], "members": [{"member": "MoHCl", "ωB97M-V": 8.57, "PBE0-D3(BJ)": 8.66, "r²SCAN-D4": 8.73, "B2GP-PLYP-D3(BJ)": 8.61, "CCSD(T)": 8.67}, {"member": "Mo(O)HCl", "ωB97M-V": 9.71, "PBE0-D3(BJ)": 9.7, "r²SCAN-D4": 9.56, "B2GP-PLYP-D3(BJ)": 9.6, "CCSD(T)": 9.68}, {"member": "MoO2HCl", "note": "In the reference determinant of B2GP-PLYP-D3(BJ), MoO2HCl⁺ at the neutral's structure is a mixture of spins (⟨S²⟩ is 0.96, against 0.75 for a pure doublet), which makes B2GP-PLYP-D3(BJ) less sure.", "ωB97M-V": 12.04, "PBE0-D3(BJ)": 11.85, "r²SCAN-D4": 11.74, "B2GP-PLYP-D3(BJ)": 12.54, "CCSD(T)": 12.16}], "agreement": {"margin": 0.05, "all methods": {"on_each_member's_sign": {"agree": 3, "disagree": 0}, "on_each_pair's_order": {"agree": 3, "disagree": 0}}, "PBE0-D3(BJ) against ωB97M-V": {"on_each_member's_sign": {"agree": 3, "disagree": 0}, "on_each_pair's_order": {"agree": 3, "disagree": 0}, "mean_difference": -0.0367, "mean_absolute_difference_as_percent_of_the_mean_size": 1.0, "mean_absolute_difference_in_changes_between_members_as_percent_of_their_mean_size": 8.1}, "r²SCAN-D4 against ωB97M-V": {"on_each_member's_sign": {"agree": 3, "disagree": 0}, "on_each_pair's_order": {"agree": 3, "disagree": 0}, "mean_difference": -0.0967, "mean_absolute_difference_as_percent_of_the_mean_size": 2.0, "mean_absolute_difference_in_changes_between_members_as_percent_of_their_mean_size": 13.3}, "B2GP-PLYP-D3(BJ) against ωB97M-V": {"on_each_member's_sign": {"agree": 3, "disagree": 0}, "on_each_pair's_order": {"agree": 3, "disagree": 0}, "mean_difference": 0.143, "mean_absolute_difference_as_percent_of_the_mean_size": 2.1, "mean_absolute_difference_in_changes_between_members_as_percent_of_their_mean_size": 17.6}, "CCSD(T) against ωB97M-V": {"on_each_member's_sign": {"agree": 3, "disagree": 0}, "on_each_pair's_order": {"agree": 3, "disagree": 0}, "mean_difference": 0.0633, "mean_absolute_difference_as_percent_of_the_mean_size": 0.8, "mean_absolute_difference_in_changes_between_members_as_percent_of_their_mean_size": 4.3}}}, {"quantity": "the adiabatic ionisation energy, in eV", "methods_and_checks": ["Single points in PySCF, in a triple-zeta basis with diffuse functions (quadruple zeta for CCSD(T)), on ωB97X-D3(BJ) structures, with a shared spin–orbit shift and, unless the value is vertical, zero-point energy. A member may never have been made. Each ion has the lowest form that any start reached. Other isomers weren't searched for, and may lie lower. The check that follows covers only the members that are marked as within it. On 23 measured adiabatic ionisation energies of transition metals' compounds (small oxides, carbonyls, Cp compounds and three monofluorides), ωB97M-V is off by a mean of 0.22 eV (2.9%), which passes the limit of 5% that was set beforehand, as do its trends."], "members": [{"member": "MoHCl", "note": "MoHCl⁺ has 1 stretched or broken Mo–H bond (3.12 Å) and 1 new Cl–H contact at a bonding distance (1.29 Å). So this value isn't comparable with an intact ion's.", "ωB97M-V": 8.05, "PBE0-D3(BJ)": 8.11, "r²SCAN-D4": 8.33, "B2GP-PLYP-D3(BJ)": 8.09, "CCSD(T)": 8.09}, {"member": "Mo(O)HCl", "note": "Mo(O)HCl⁺ has 1 stretched or broken Mo–H bond (2.65 Å) and 1 new O–H contact at a bonding distance (0.97 Å). So this value isn't comparable with an intact ion's.", "ωB97M-V": 8.47, "PBE0-D3(BJ)": 8.41, "r²SCAN-D4": 8.53, "B2GP-PLYP-D3(BJ)": 8.72, "CCSD(T)": 8.68}, {"member": "MoO2HCl", "note": "MoO2HCl⁺ has 1 stretched or broken Mo–H bond (2.65 Å) and 1 new O–H contact at a bonding distance (0.97 Å). So this value isn't comparable with an intact ion's.", "ωB97M-V": 8.74, "PBE0-D3(BJ)": 8.74, "r²SCAN-D4": 8.89, "B2GP-PLYP-D3(BJ)": 9.05, "CCSD(T)": 9.02}], "agreement": {"margin": 0.05, "all methods": {"on_each_member's_sign": {"agree": 3, "disagree": 0}, "on_each_pair's_order": {"agree": 3, "disagree": 0}}, "PBE0-D3(BJ) against ωB97M-V": {"on_each_member's_sign": {"agree": 3, "disagree": 0}, "on_each_pair's_order": {"agree": 3, "disagree": 0}, "mean_difference": 0.0, "mean_absolute_difference_as_percent_of_the_mean_size": 0.5, "mean_absolute_difference_in_changes_between_members_as_percent_of_their_mean_size": 17.4}, "r²SCAN-D4 against ωB97M-V": {"on_each_member's_sign": {"agree": 3, "disagree": 0}, "on_each_pair's_order": {"agree": 3, "disagree": 0}, "mean_difference": 0.163, "mean_absolute_difference_as_percent_of_the_mean_size": 1.9, "mean_absolute_difference_in_changes_between_members_as_percent_of_their_mean_size": 31.9}, "B2GP-PLYP-D3(BJ) against ωB97M-V": {"on_each_member's_sign": {"agree": 3, "disagree": 0}, "on_each_pair's_order": {"agree": 3, "disagree": 0}, "mean_difference": 0.2, "mean_absolute_difference_as_percent_of_the_mean_size": 2.4, "mean_absolute_difference_in_changes_between_members_as_percent_of_their_mean_size": 39.1}, "CCSD(T) against ωB97M-V": {"on_each_member's_sign": {"agree": 3, "disagree": 0}, "on_each_pair's_order": {"agree": 3, "disagree": 0}, "mean_difference": 0.177, "mean_absolute_difference_as_percent_of_the_mean_size": 2.1, "mean_absolute_difference_in_changes_between_members_as_percent_of_their_mean_size": 34.8}}}, {"quantity": "the adiabatic electron affinity, in eV", "methods_and_checks": ["Single points in PySCF, in a triple-zeta basis with diffuse functions (quadruple zeta for CCSD(T)), on ωB97X-D3(BJ) structures, with a shared spin–orbit shift and, unless the value is vertical, zero-point energy. A member may never have been made. Each ion has the lowest form that any start reached. Other isomers weren't searched for, and may lie lower. The check that follows covers only the members that are marked as within it. On 36 measured adiabatic electron affinities of transition metals' compounds (mostly oxides and carbonyls, with only two halides), ωB97M-V is off by a mean of 0.20 eV (9.8%), which passes the limit of 12% that was set beforehand, as do its trends."], "members": [{"member": "MoHCl", "ωB97M-V": 1.75, "PBE0-D3(BJ)": 1.77, "r²SCAN-D4": 1.75, "B2GP-PLYP-D3(BJ)": 1.74, "CCSD(T)": 1.86}, {"member": "Mo(O)HCl", "ωB97M-V": 1.79, "PBE0-D3(BJ)": 1.58, "r²SCAN-D4": 1.54, "B2GP-PLYP-D3(BJ)": 1.67, "CCSD(T)": 1.75}, {"member": "MoO2HCl", "ωB97M-V": 2.59, "PBE0-D3(BJ)": 2.46, "r²SCAN-D4": 2.32, "B2GP-PLYP-D3(BJ)": 2.24, "CCSD(T)": 2.4}], "agreement": {"margin": 0.05, "all methods": {"on_each_member's_sign": {"agree": 3, "disagree": 0}, "on_each_pair's_order": {"agree": 2, "disagree": 0, "too_close_to_tell": 1}}, "PBE0-D3(BJ) against ωB97M-V": {"on_each_member's_sign": {"agree": 3, "disagree": 0}, "on_each_pair's_order": {"agree": 2, "disagree": 0, "too_close_to_tell": 1}, "mean_difference": -0.107, "mean_absolute_difference_as_percent_of_the_mean_size": 5.9, "mean_absolute_difference_in_changes_between_members_as_percent_of_their_mean_size": 27.4}, "r²SCAN-D4 against ωB97M-V": {"on_each_member's_sign": {"agree": 3, "disagree": 0}, "on_each_pair's_order": {"agree": 2, "disagree": 0, "too_close_to_tell": 1}, "mean_difference": -0.173, "mean_absolute_difference_as_percent_of_the_mean_size": 8.5, "mean_absolute_difference_in_changes_between_members_as_percent_of_their_mean_size": 32.1}, "B2GP-PLYP-D3(BJ) against ωB97M-V": {"on_each_member's_sign": {"agree": 3, "disagree": 0}, "on_each_pair's_order": {"agree": 2, "disagree": 0, "too_close_to_tell": 1}, "mean_difference": -0.16, "mean_absolute_difference_as_percent_of_the_mean_size": 7.8, "mean_absolute_difference_in_changes_between_members_as_percent_of_their_mean_size": 40.5}, "CCSD(T) against ωB97M-V": {"on_each_member's_sign": {"agree": 3, "disagree": 0}, "on_each_pair's_order": {"agree": 2, "disagree": 0, "too_close_to_tell": 1}, "mean_difference": -0.04, "mean_absolute_difference_as_percent_of_the_mean_size": 5.5, "mean_absolute_difference_in_changes_between_members_as_percent_of_their_mean_size": 35.7}}}, {"quantity": "the peak of the total cross section for ionisation by electrons, in Å²", "methods_and_checks": ["The binary-encounter-Bethe (BEB) model, on PySCF's Hartree–Fock orbitals with its threshold moved to DFT's ionisation energy, or on G₀W₀'s levels from ωB97X-D3(BJ). Both have core potentials beyond Ne. On 1 measured peak cross section of a transition metal's compound, BEB on Hartree–Fock's levels is off by 0.30 Å² (2.0%), but that is too few to judge."], "members": [{"member": "MoHCl", "BEB on Hartree–Fock's levels": 9.05, "BEB on G₀W₀'s levels": 10.4}, {"member": "Mo(O)HCl", "BEB on Hartree–Fock's levels": 8.77, "BEB on G₀W₀'s levels": 10.1}, {"member": "MoO2HCl", "BEB on Hartree–Fock's levels": 9.23, "BEB on G₀W₀'s levels": 10.7}], "agreement": {"BEB on G₀W₀'s levels against BEB on Hartree–Fock's levels": {"on_each_member's_sign": {"agree": 3, "disagree": 0}, "on_each_pair's_order": {"agree": 3, "disagree": 0}, "mean_difference": 1.38, "mean_absolute_difference_as_percent_of_the_mean_size": 15.3, "mean_absolute_difference_in_changes_between_members_as_percent_of_their_mean_size": 30.4}}}, {"quantity": "the mean static electronic polarisability, in Å³", "methods_and_checks": ["ωB97M-V without its VV10 term, in PySCF, with all electrons in x2c-TZVPPall and diffuse functions. The polarisability is the electronic part alone, from the dipole in small static fields. The check that follows covers only the members that are marked as within it. On 16 measured polarisabilities (of hydrides, halides, three metallocenes and OsO4), ωB97M-V is off by a mean of 0.31 Å³ (3.6%), which passes the limit of 6% that was set beforehand, as do its trends."], "members": [{"member": "MoHCl", "ωB97M-V": 9.4}, {"member": "Mo(O)HCl", "ωB97M-V": 8.65}, {"member": "MoO2HCl", "ωB97M-V": 8.71}]}]}